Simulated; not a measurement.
{"formula": "Hg5O4Cl2", "space_group": "Ibam", "property": "electric field gradients and quadrupole couplings", "method": {"name": "r²SCAN", "program": "dft", "known_error": "These runs use's own PAW data, which differ from the ground state's."}, "notes": ["The gradients are for atoms at rest. Vzz is the tensor's principal value of largest size. A coupling is the size of eQVzz/h, for the isotope's tabulated quadrupole moment Q (Stone, IAEA, INDC(NDS)-0833, 2021). A site's number counts its element's sites in the structure's order.", "Spin–orbit coupling is left out, which can move the gradients at and beside Hg. In our tests it moved some heavy elements' by next to nothing, and Bi's in Bi₂Se₃ by over half."], "caution": "Some of these results are doubtful; see the notes after them.", "values": {"sites": {"Hg1": {"Vzz_1e21_V_per_m2": 26.1, "asymmetry": 0.83, "Vzz_axis": "along c", "isotope": "201Hg", "quadrupole_coupling_size_MHz": 244, "highest_NQR_line_MHz": 135}, "Hg2": {"Vzz_1e21_V_per_m2": -56.5, "asymmetry": 0.13, "Vzz_axis": "towards a neighbouring O", "isotope": "201Hg", "quadrupole_coupling_size_MHz": 529, "highest_NQR_line_MHz": 265}, "Hg3": {"Vzz_1e21_V_per_m2": -52.1, "asymmetry": 0.29, "Vzz_axis": "along c (towards a neighbouring O)", "isotope": "201Hg", "quadrupole_coupling_size_MHz": 488, "highest_NQR_line_MHz": 247}, "O": {"Vzz_1e21_V_per_m2": -9.77, "asymmetry": 0.46, "isotope": "17O", "quadrupole_coupling_size_MHz": 6.05, "highest_NQR_line_MHz": 1.75}, "Cl": {"Vzz_1e21_V_per_m2": 2.48, "asymmetry": 0.63, "isotope": "35Cl", "quadrupole_coupling_size_MHz": 4.89, "highest_NQR_line_MHz": 2.6}}}, "structure": {"cell": {"a": 6.153, "b": 11.782, "c": 11.668}, "sites": [["Hg", "4a", 0, 0, 0.25], ["Hg", "8g", 0, 0.3431, 0.25], ["Hg", "8j", 0.2135, 0.1418, 0], ["O", "16k", 0.2003, 0.1458, 0.1767], ["Cl", "8j", 0.2307, 0.3933, 0]], "relaxed_in": "r²SCAN", "starting_structure": "a measured one from the Crystallography Open Database"}, "ground_state": {"method": "r²SCAN", "program": "dft", "energy_above_hull_meV_per_atom": 0, "magnetic_order": "none"}, "notes_on_the_results": {"notes": ["We haven't compared a gradient at Hg1, Hg2 and Hg3 with measurement, so the known error doesn't cover it.", "Where the asymmetry is near 1, Vzz's sign and axis say little.", "The remaining notes are on the crystal's structure and ground state.", "At its size, the gap in r²SCAN is typically 20 to 40% too narrow, by our tests, and can be under half the real one."]}, "run_times": {"this_property": ["r²SCAN single point with electric field gradients (22 atoms, 96 k-points): 58 s on 4 vCPUs (Intel Xeon)."]}}